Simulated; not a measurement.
{"formula": "CuN3", "space_group": "I4_1/amd", "property": "relaxed structure and ground state", "method": {"name": "vdW-DF2", "program": "VASP 6.6.1", "in_general": "The crystal is relaxed with density functional theory in VASP, a plane-wave PAW code, using vdW-DF2, a nonlocal van der Waals functional, with spin. DFT starts from a learned potential's guess (PET-MAD or PET-OMat) where that lies near the starting structure, and from the starting structure too where the guess goes far. A few collinear magnetic orders are tried wherever a moment survives, and the relaxation keeps the starting symmetry unless such an order lowers it. All this is at 0 K, for perfectly ordered crystals, without zero-point energy, spin–orbit coupling or a Hubbard U. VASP gives the energies, forces and stresses, and our own optimiser moves the atoms and the cell, with the stress corrected for the finite cutoff."}, "structure": {"origin_choice": 2, "cell": {"a": 9.343, "c": 5.854}, "sites": [["Cu", "8c", 0, 0, 0], ["N", "8d", 0, 0, 0.5], ["N", "16h", 0, 0.0472, 0.6876]], "relaxed_in": "vdW-DF2", "starting_structure": "a measured one from the Crystallography Open Database", "before_relaxation": {"space_group": "I4_1/a", "origin_choice": 2, "cell": {"a": 8.653, "c": 5.594}, "sites": [["Cu", "8c", 0, 0, 0], ["N", "8d", 0, 0, 0.5], ["N", "16f", 0.077, 0.077, 0.375]]}}, "values": {"volume_Å3_per_atom": 15.97, "density_g_per_cm3": 2.74, "formation_energy_eV_per_atom": 0.576, "band_gap_eV": 1.79, "least_direct_gap_eV": 1.79, "magnetic_order": "none"}, "measured": ["The calculation began from the structure of COD 2310148 (Wilsdorf, Acta Crystallographica, 1948, doi:10.1107/S0365110X48000314)."], "notes_on_the_results": {"notes": ["Relaxed CuN₃: space group I4_1/amd, 16 atoms in the primitive cell, 15.97 Å³ per atom, 2.74 g/cm³", "The crystal began in space group I4_1/a with 16 atoms in the primitive cell, and ended within 0.03 Å of this higher symmetry.", "Neighbours: Cu has 2 N at 1.88 Å (180° apart). N1 has 2 N at 1.18 Å (180° apart). N2 has 1 N at 1.18 Å and 1 Cu at 1.88 Å (N–N–Cu 145°). The shortest Cu–Cu distance is 3.61 Å.", "The strongest bonds, judged by their lengths, form chains, and the shortest contact between those is Cu–N at 3.03 Å.", "DFT ends in this structure both from the starting structure and from a learned potential's guess.", "Formation energy: 0.576 eV per atom, from fcc Cu (space group Fm-3m) and N₂ molecules.", "Magnetism: no moments survive from a start with parallel spins.", "Band gap (vdW-DF2): 1.79 eV, direct, at Γ."]}, "run_times": {"this_calculation": ["The learned potential PET-MAD, first guess at the structure, which DFT may not use (16 atoms): 13 s on 4 vCPUs (Intel Xeon).", "VASP, vdW-DF2 single point, 2 runs (16 atoms, spin-polarised, light settings): 30 s (3×3×3 k-mesh) and 50 s (32 k-points) on 32 vCPUs.", "The learned potential PET-OMat, finite-difference Hessian to precondition DFT's relaxation, 5 runs (16 atoms): 8 to 10 s each on 4 vCPUs (AMD EPYC), summing to 48 s.", "VASP, vdW-DF2 relaxation, 4 runs (16 atoms): from 98 s (3×3×3 k-mesh, 4 steps) to 5.1 min (3×3×3 k-mesh, 10 steps) on 32 vCPUs, summing to 13 min.", "VASP, vdW-DF2 relaxation, unconverged (16 atoms, 3×3×3 k-mesh, 26 steps): 9.5 min on 32 vCPUs (AMD EPYC).", "VASP, vdW-DF2 single point with band energies (16 atoms, 32 k-points, bands at 45 k-points): 69 s on 32 vCPUs (Intel Xeon).", "Together these used 13 vCPU-hours."]}}